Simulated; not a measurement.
{"formula": "Ca2FeIr2", "space_group": "Immm", "property": "Bader charges", "method": {"name": "r²SCAN, with Bader's analysis of the density", "program": "our DFT code", "known_error": "In our tests on over 100 crystals, our DFT code's and VASP's mean charges of an element differed by 0.01 e in the median, and by about 0.3 e at most, in perchlorates, where our DFT code's match a calculation with all the electrons."}, "notes": ["A Bader charge is not an oxidation state: in a salt it's usually smaller, and in an alloy it also counts how the atoms share the space.", "Our own script averages the atoms' charges, and gives any maximum of the density on a bond between two like atoms of a non-metal or metalloid to those atoms.", "Electrons between the atoms, as in an electride, count as an atom's unless the density has a maximum there.", "The values leave out spin–orbit coupling.", "The remaining notes are on the crystal's structure and ground state.", "r²SCAN puts the magnetic metals Cr, Fe and Co too low in energy beside many of their compounds, so one that has been made can seem unstable, most of all where that element is among its competing phases.", "r²SCAN can give a metal moments that are too large, or that the real one lacks, and can choose the wrong order."], "structure": {"cell": {"a": 4.151, "b": 5.33, "c": 9.101}, "sites": [["Ca", "4i", 0, 0, 0.2978], ["Fe", "2b", 0, 0.5, 0.5], ["Ir", "4g", 0, 0.2629, 0]], "relaxed_in": "r²SCAN", "starting_structure": "a calculated one from the Alexandria database"}, "values": {"mean_charges_e": {"Ca": 1.35, "Fe": 0.17, "Ir": -1.44}, "mean_basin_volumes_Å3": {"Ca": 13.6, "Fe": 17.6, "Ir": 28.0}}, "ground_state": {"method": "r²SCAN", "program": "our DFT code", "energy_above_hull_meV_per_atom": 11, "magnetic_order": "antiferromagnetic"}, "run_times": {"this_property": ["Our DFT code, r²SCAN single point with Bader charges (10 atoms, 432 k-points, spin-polarised): 59 s on 16 vCPUs (AMD EPYC)."]}}